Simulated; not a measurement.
{"formula": "ZnGeN2", "space_group": "Pna2_1", "property": "relaxed structure and ground state", "method": {"name": "r²SCAN", "program": "dft", "in_general": "The crystal is relaxed with density functional theory in a plane-wave PAW code, using r²SCAN, a meta-GGA functional, with spin. DFT starts from a learned potential's guess (PET-MAD or PET-OMat) where that lies near the starting structure, and from the starting structure too where the guess goes far. A few collinear magnetic orders are tried wherever a moment survives, and the relaxation keeps the starting symmetry unless such an order lowers it. All this is at 0 K, for perfectly ordered crystals, without zero-point energy, spin–orbit coupling, a Hubbard U or long-range dispersion forces."}, "structure": {"cell": {"a": 5.447, "b": 6.425, "c": 5.188}, "sites": [["Zn", "4a", 0.0837, 0.1246, 0], ["Ge", "4a", 0.0767, 0.6254, 0.0008], ["N", "4a", 0.0661, 0.61, 0.3595], ["N", "4a", 0.0979, 0.1403, 0.3929]], "relaxed_in": "r²SCAN", "starting_structure": "a measured one from the Crystallography Open Database", "before_relaxation": {"space_group": "Pna2_1", "cell": {"a": 5.454, "b": 6.441, "c": 5.194}, "sites": [["Zn", "4a", 0.083, 0.12, 0], ["Ge", "4a", 0.083, 0.625, 0], ["N", "4a", 0.07, 0.615, 0.365], ["N", "4a", 0.095, 0.14, 0.385]]}}, "values": {"volume_Å3_per_atom": 11.35, "density_g_per_cm3": 6.07, "formation_energy_eV_per_atom": -0.336, "cohesive_energy_eV_per_atom": 4.07, "band_gap_eV": 2.3, "least_direct_gap_eV": 2.3, "magnetic_order": "none"}, "measured": ["Measured at an unlisted temperature: a = 5.454 Å, b = 6.441 Å and c = 5.194 Å (Wintenberger et al., Materials Research Bulletin 8, 1049, 1973; COD 1528213). The relaxed volume is 0.5% smaller. In the measured cell, the relaxed fractional coordinates put every atom within 0.06 Å of its measured place."], "notes_on_the_results": {"notes": ["Relaxed ZnGeN₂: space group Pna2_1, 16 atoms in the primitive cell, 11.35 Å³ per atom, 6.07 g/cm³", "Neighbours: Zn has 4 N (1 at 2.03, 2 at 2.04 and 1 at 2.05 Å) [ZnN₄ tetrahedron, angles 107 to 114°]. Ge has 4 N (1 at 1.85, 2 at 1.86 and 1 at 1.87 Å) [GeN₄ tetrahedron]. N1 has 2 Ge at 1.85 and 1.86 Å and 2 Zn at 2.03 and 2.04 Å. N2 has 2 Ge at 1.86 and 1.87 Å and 2 Zn at 2.04 and 2.05 Å. The shortest Zn–Ge distance is 3.13 Å, Ge–Ge 3.16 Å and Zn–Zn 3.16 Å.", "Formation energy: −0.336 eV per atom, from hcp Zn (space group P6_3/mmc), Ge (space group Fd-3m) and N₂ molecules.", "Magnetism: no moments survive from a start with parallel spins.", "Band gap (r²SCAN): 2.30 eV, direct, at Γ."]}, "run_times": {"this_calculation": ["r²SCAN single point, 2 runs (16 atoms): 11 s (54 k-points, spin-polarised) and 20 s (200 k-points) on 4 vCPUs.", "r²SCAN relaxation (16 atoms, 54 k-points, 4 steps): 25 s on 4 vCPUs (Intel Xeon Platinum 8488C).", "r²SCAN single point with band energies (16 atoms, 54 k-points, bands at 93 k-points): 23 s on 16 vCPUs (Intel Xeon).", "r²SCAN single point with band energies (16 atoms, 54 k-points, bands at 4 k-points): 7 s on 4 vCPUs (AMD EPYC).", "Together these used 10 vCPU-minutes."]}}